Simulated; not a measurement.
{"formula": "C16H6O8Pb2", "space_group": "C2/m", "property": "point defect", "of": {"defect": "C vacancy", "site": ["C", "4i", 0.1986, 0, 0.6556]}, "method": {"name": "r²SCAN+rVV10 supercell at one k-point, searched from several starting structures in PBEsol, corrected for its size, and set against HSE06's band edges", "program": "VASP 6.6.1, with our DFT code for the band edges and the permittivity, and pydefect 0.10.1 for the correction"}, "notes": ["The remaining notes are on the crystal's structure and ground state.", "The gap in r²SCAN+rVV10 is typically 20 to 30% too narrow, by our tests."], "caution": "Some of these results are doubtful; see the notes after them.", "values": {"host_band_gap_eV": 3.25, "stable_charges": [1, 0, -1], "further_charges_may_be_stable": true, "transition_levels": [{"charges": "+1/0", "above_valence_band_eV": 0.31, "below_conduction_band_eV": 2.94}, {"charges": "0/-1", "above_valence_band_eV": 2.83, "below_conduction_band_eV": 0.42}], "formation_energy_with_fermi_level_at_valence_band_top_eV": {"+2": 2.46, "+1": 1.5, "0": 1.81, "-1": 4.64}, "formation_energy_with_fermi_level_in_mid_gap_eV": 1.81, "growth_for_these_energies": {"chemical_potentials_from_elements_at_0_K_eV": {"C": 0.0}, "in_equilibrium_with": ["the phases into which the crystal would decompose, in its place", "elemental C", "solid H₂O from the Materials Project", "solid PbCO₃ from the Materials Project", "solid Pb₃(CO₃)₂(OH)₂ from our own calculations"]}, "unpaired_electrons": {"+1": 1, "0": 0, "-1": 1}, "capture_of_a_carrier": {"charge_before": -1, "captures": "hole", "zero_phonon_line_eV": 2.83, "relaxation_energy_eV": 1.01, "mean_phonon_energy_meV": null, "huang_rhys_factor": null, "classical_barrier_to_nonradiative_capture_eV": null, "emission_peak_if_radiative_eV": 1.82, "emission_width_at_300_K_eV": 0.66}}, "structure": {"cell": {"a": 9.13, "b": 18.686, "c": 4.608, "beta": 117.89}, "sites": [["Pb", "4g", 0, 0.2254, 0], ["H", "4i", 0.113, 0, 0.396], ["H", "8j", 0.0911, 0.3847, 0.7246], ["C", "4i", 0.1986, 0, 0.6556], ["C", "4i", 0.4344, 0, 0.3263], ["C", "8j", 0.1305, 0.4361, 0.8449], ["C", "8j", 0.1889, 0.1323, 0.6407], ["C", "8j", 0.2466, 0.4358, 0.1757], ["O", "8j", 0.1202, 0.1274, 0.3308], ["O", "8j", 0.2047, 0.1908, 0.7917]], "relaxed_in": "r²SCAN+rVV10", "starting_structure": "a measured one from the Crystallography Open Database"}, "ground_state": {"method": "r²SCAN+rVV10", "program": "our DFT code", "energy_above_hull_meV_per_atom": 172, "magnetic_order": "none"}, "notes_on_the_results": {"notes": ["Charges from +2 to −2 were calculated, in a supercell of 96 atoms whose images lie 9.5 Å apart. There, at one mean-value k-point, away from Γ, VASP relaxed 15 defect structures with PBEsol, and then, with r²SCAN+rVV10, the best at each charge that the defect held. A relaxation stops, often at its first step in the second functional, once it is predicted to gain under 4 meV more in the first or 8 meV in the second, and that gain is counted. One that runs out of steps may have up to 50 meV left. The size correction (after Kumagai and Oba) uses a static permittivity of 5.8 to 9.5 by axis. Of three sites it is on the one that is lowest at a charge of 0, by 0.42 and 1.80 eV in PBEsol. Its other charges were started only there, and on another site its levels may differ. Of the five sites that C has, only three were calculated.", "Aligned by the mean electrostatic potential, HSE06's valence-band top lies 0.25 eV below r²SCAN+rVV10's, and its conduction-band bottom 0.36 eV above r²SCAN+rVV10's, whose gap is 2.64 eV with the supercell's settings. These values leave out spin–orbit coupling, which hardly changes the ground state's gap. Unless it is said below, a deep level stays put while those edges move, so its depth changes by that edge's shift.", "It isn't clear whether one of its orbitals shifts with a band edge from r²SCAN to HSE06, which leaves its level (−1/−2) unsettled.", "At a charge of 0, one H atom nearby moves 2.4 Å, into the empty site, and then has 1 C at 1.12 Å, and 3 atoms have between them formed 1 C–H bond of 1.12 Å and 1 C–C bond of 1.53 Å. At a charge of −1, with one unpaired electron and 59% of the atoms' spin on five C, one H atom nearby moves 1.8 Å, and then has 1 C at 1.11 Å, while one other H atom moves 0.9 Å away from the site, and 4 atoms have between them formed 1 C–H bond of 1.11 Å and 1 C–C bond of 1.48 Å. At a charge of +1, with one unpaired electron and 48% of the atoms' spin on two C, one H atom nearby moves 2.4 Å, into the empty site, and then has 1 C at 1.11 Å, and 3 atoms have between them formed 1 C–H bond of 1.11 Å and 1 C–C bond of 1.53 Å. At a charge of −2, one H atom nearby moves 1.8 Å, and then has 1 C at 1.10 Å, while one other H atom moves 1.0 Å away from the site, and 4 atoms have between them formed 1 C–H bond of 1.10 Å and 1 C–C bond of 1.48 Å.", "By these energies the crystal can't form from H₂ and O₂ at 1000 K and 1 bar (−0.71 eV for H and −1.10 eV for O), so, of the growths that its competing phases allow, the one that needs the least of those gases is taken, whether or not it is the best. These energies put the crystal 172 meV per atom above its competing phases of other formulas, so it is taken as level with them, which narrows the chemical potentials' range or fixes them.", "At a charge of −1 the defect can capture a hole from the valence-band top, which frees 2.83 eV. The atoms then rearrange, by 4.9 amu^½ Å in mass-weighted distance, and give 1.01 eV to phonons, so the emission peaks at 1.82 eV. Of that relaxation, 0.21 eV is the correction for the cell's size, mostly for the ions' polarisation beyond it. The motion and its forces are only those within the cell. An atom moves by 1.5 Å or more, so that distance is too long if a like site lies nearer. By the forces that set off that motion, the phonons' mean energy is 68 meV, and so the Huang–Rhys factor is 15. That makes the band 0.62 eV wide at half its height in the cold, and 0.66 eV at 300 K. The two states' parabolas cross 0.82 eV up, which is the classical barrier to capture without light. Any error in HSE06's gap passes into these energies. One pair of parabolas doesn't describe so long a move, so the phonons' energy, the Huang–Rhys factor and the barrier can't be trusted. In our tests in GaN, this method's emission peaks were 0.15 to 0.9 eV too low.", "The energy at a charge of −2 turns on whether one of its orbitals shifts with a band edge from r²SCAN to HSE06, so neither that nor its levels are settled. A separate search, for the crystal's doping limits, found this defect lower, with a formation energy at the valence-band top of 6.46 eV at a charge of −2, though perhaps on another site. So a stable charge or a level may be missing or wrong here. Whether a charge more negative than −1 is stable isn't known, since that turns on an energy that this method can't give.", "These numbers aren't settled, and are only for information. With the Fermi level at the valence-band top, the formation energy came out at 7.78 eV at a charge of −2. Counted from the valence-band top, the runs put the level (−1/−2) at 3.14 eV.", "No growth is in equilibrium with so unstable a crystal. Its own atoms' chemical potentials are on average 0.17 eV higher than those that are used, and one element's may be many times that, which would shift the formation energies, but not the levels.", "At a charge of +2, where it isn't stable, the last carriers may be the band's own, which only so small a cell holds near the defect. Only the nearest neighbours are listed, so longer bonds may be left out. In such a compound of Pb, HSE06's gap may be too wide as well as too narrow, and the levels' depths err with it. The edges' error also passes into the formation energies of charged states, and of those with a shallow or localised carrier."], "on_the_method": {"known_error": "This sort of defect wasn't checked systematically, but donors' levels deeper than 0.1 eV were 0.4 eV from measured ones on average, and anion vacancies' 0.6 eV; formation energies were 0.5 eV off for Schottky and Frenkel pairs, nearly all in halides, and a like calculation of neutral oxygen vacancies was 0.8 eV off."}}, "run_times": {"this_property": ["Our DFT code, r²SCAN single point (32 atoms, 36 k-points): 16 s on 4 vCPUs (AMD EPYC).", "Our DFT code, r²SCAN single point (32 atoms, 120 k-points): 10 s on 16 vCPUs (AMD EPYC).", "Our DFT code, r²SCAN single point with band energies, 3 runs (32 atoms, 36 k-points): from 9 s (bands at 33 k-points) to 14 s (bands at 99 k-points) on 16 vCPUs (AMD EPYC), summing to 32 s.", "Our DFT code, HSE06 single point with band energies (32 atoms, 36 k-points, bands at 1 k-point): 2.1 min on 16 vCPUs (AMD EPYC).", "Our DFT code, r²SCAN single point with band energies (32 atoms, 63 k-points, bands at 4 k-points): 6 s on 16 vCPUs (AMD EPYC).", "Our DFT code, r²SCAN DFPT Γ-point phonons, permittivity and Born charges with their ground state (32 atoms, 54 k-points, further k-points of its own for the field's response): 73 s on 16 vCPUs (AMD EPYC).", "pydefect, finite-size charge corrections, 15 runs: 2 to 4 s each on 4 vCPUs, summing to 35 s.", "Its runs, timed or not, include those on the perfect crystal, and any on an element, but not those behind its hull of competing phases."]}}